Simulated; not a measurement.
{"formula": "CaAgMgF6", "space_group": "P4_2nm", "property": "effective masses", "method": {"name": "r²SCAN without spin–orbit coupling or phonons, as the bare bands' conductivity masses, averaged over each edge's carriers at 300 K", "program": "The DFT code and BoltzTraP2 26.3.1"}, "notes": ["A carrier's mass is the harmonic mean over directions.", "The distance to the next band is the least at one k-point, among the states within 0.1 eV of the edge.", "The masses are averaged over magnetic domains.", "The moments are held in their order, which a real crystal may have lost at 300 K. Another order, even of nearly the same energy, can halve or double a heavy mass.", "Values are capped at 50 mₑ. A heavier mass is only rough, and the interpolation's noise can make it far too light.", "The remaining notes are on the crystal's structure and ground state.", "r²SCAN can choose the wrong magnetic order, or give one to a crystal that really has none."], "caution": "Some of these results are doubtful; see the notes after them.", "values": {"electron_mass_mₑ": "over 50", "electron_masses_by_direction_mₑ": {"in the ab plane": "over 50", "along c": "over 50"}, "electron_density_of_states_mass_mₑ": 24, "effective_density_of_conduction_states_at_300_K_per_cm3": 2.9e+21, "distance_to_the_next_conduction_band_of_its_spin_eV": 0.0, "hole_mass_mₑ": "over 50", "hole_masses_by_direction_mₑ": {"in the ab plane": "over 50", "along c": "over 50"}, "hole_density_of_states_mass_mₑ": 35, "effective_density_of_valence_states_at_300_K_per_cm3": 5.3e+21, "distance_to_the_next_valence_band_of_its_spin_eV": 0.0}, "structure": {"cell": {"a": 4.888, "c": 10.283}, "sites": [["Ag", "2a", 0, 0, 0], ["Ca", "2a", 0, 0, 0.3279], ["Mg", "2a", 0, 0, 0.6662], ["F", "4c", 0.185, 0.185, 0.8129], ["F", "4c", 0.1958, 0.1958, 0.5108], ["F", "4c", 0.2173, 0.2173, 0.1653]], "relaxed_in": "r²SCAN", "starting_structure": "a calculated one from the Alexandria database"}, "ground_state": {"method": "r²SCAN", "program": "dft", "energy_above_hull_meV_per_atom": 86, "magnetic_order": "antiferromagnetic"}, "notes_on_the_results": {"notes": ["Electrons: 120 mₑ in the ab plane and 140 along c, with a harmonic mean of 130. Their density-of-states mass, with all bands and valleys, is 24.0 mₑ. At the edge's own wavevector, the next band of its spin lies 0.03 eV higher. Among the states within 0.1 eV of the edge, that vertical distance falls to zero.", "Holes: 320 mₑ in the ab plane and 1500 along c, with a harmonic mean of 430. Their density-of-states mass, with all bands and valleys, is 35.3 mₑ. At the edge's own wavevector, the next band of its spin lies 0.01 eV lower. Among the states within 0.1 eV of the edge, that vertical distance falls to zero.", "The gap of these bands, 0.77 eV, is well under HSE06's, 2.57, so their edges may be other states than the real ones, or have other shapes.", "The magnetic cell is twice as large as the crystal's primitive cell. That folds the bands, so the next band can be the same one, brought from another wavevector.", "The remaining notes are on the crystal's structure and ground state.", "Without a U, the gap in r²SCAN of a compound with moments on an open d shell can be several times too narrow."], "on_the_method": {"known_error": "We have no test on magnets or on bands as narrow as its electrons' and holes', whose masses depend strongly on the functional, and whose real carriers often hop as small polarons."}}, "run_times": {"this_property": ["r²SCAN single point with band energies, 6 runs (36 atoms, 96 k-points, spin-polarised): from 82 s (bands at 38 k-points) to 3.9 min (bands at 160 k-points) on 16 vCPUs, summing to 18 min.", "BoltzTraP2, band interpolation and Boltzmann transport (36 atoms, 12 bands, 38 irreducible k-points): 4 s on 4 vCPUs (Intel Xeon).", "Together these used 4.7 vCPU-hours."]}}